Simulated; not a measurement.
{"formula": "Sc2O3", "space_group": "Pnma", "property": "quasiparticle band gap", "method": {"name": "G₀W₀ from r²SCAN, without phonons or spin–orbit coupling", "program": "dft", "known_error": "In our tests on 25 oxides such as SnO₂, CaO and LaAlO₃, G₀W₀ from r²SCAN missed 12 measured band gaps by 0.4 eV on average, either way, and lay 0.3 above 13 edges of absorption."}, "notes": ["Excitons absorb light below this gap: by some tens of meV in a covalent semiconductor, by up to several tenths of an eV in an oxide, and by 1 to 4 eV where molecular ions or separate groups, such as NO₂⁻ or VO₄³⁻, hold them.", "The DFT code gives the quasiparticle levels, and our own scripts extrapolate them in plane waves and k-points and interpolate them onto a denser mesh of k-points.", "Coordinates of k are in the reciprocal axes of the conventional cell."], "caution": "Some of these results are doubtful; see the notes after them.", "values": {"band_gap_eV": 4.54, "gap_type": "direct, or nearly so", "valence_top_at": "Γ", "conduction_bottom_at": "Γ", "least_direct_gap_eV": 4.54, "numerical_error_eV": 0.08, "quasiparticle_weight_at_valence_top": 0.76, "quasiparticle_weight_at_conduction_bottom": 0.8, "gap_between_the_same_states_in_r²SCAN_eV": 2.89, "gap_between_the_same_states_with_bare_exchange_eV": 13.8}, "measured": ["Measured on Sc2O3 (Ia-3): band gap 6.0 eV (approximate).", "Measured on Sc2O3 (Ia-3): band gap 5.7 eV.", "Measured on Sc2O3 (cubic, Ia-3): band gap 6.0 eV.", "Measured on Sc2O3 (bixbyite, Ia-3): band gap 6.3 eV."], "structure": {"cell": {"a": 5.613, "b": 3.049, "c": 12.067}, "sites": [["Sc", "4c", 0.1781, 0.25, 0.1984], ["Sc", "4c", 0.2605, 0.25, 0.951], ["O", "4c", 0.026, 0.25, 0.3948], ["O", "4c", 0.1353, 0.25, 0.7797], ["O", "4c", 0.3647, 0.25, 0.5646]], "relaxed_in": "r²SCAN", "starting_structure": "a calculated one from the Materials Cloud three-dimensional crystals database, as copied in the data set Massive Atomic Diversity"}, "ground_state": {"method": "r²SCAN", "program": "dft", "energy_above_hull_meV_per_atom": 151, "band_gap_eV": 2.89, "magnetic_order": "none"}, "notes_on_the_results": {"notes": ["Other k-points, in another valley or along a flat band, lie so near an edge in energy that whether the gap is direct is too close to tell. Taken at face value, the valence band is 0.03 eV lower at a point near k = (0.4, 0.01, 0.04) than at Γ.", "On 30 k-points, with the screening and the empty bands cut off at 100 eV, G₀W₀'s gap is an unconverged 4.18 eV. Extrapolating the mesh, from 18 and 30 points, changes that by −0.01 eV. Extrapolating the basis, by runs with harder PAW files and cutoffs of up to 260 eV on a coarser mesh, and by a remainder that is fitted to higher cutoffs in small cells, changes it by +0.36 eV. The numerical error is about ±0.08 eV, mostly from the basis.", "The remaining notes are on the crystal's structure and ground state.", "The crystal lies 151 meV per atom above another structure of this formula, a measured one (COD 4501808) in space group Ia-3."]}, "run_times": {"this_property": ["G₀W₀@r²SCAN quasiparticle energies with their ground state, 4 runs (20 atoms): from 23 s (6 k-points, 549 bands, 100 eV screening cutoff) to 93 s (6 k-points, 1,074 bands, 165 eV screening cutoff) on 4 vCPUs (AMD EPYC), summing to 3.8 min.", "G₀W₀@r²SCAN quasiparticle energies with their ground state, 2 runs (20 atoms): 42 s (30 k-points, 549 bands, 100 eV screening cutoff) and 93 s (6 k-points, 2,046 bands, 260 eV screening cutoff) on 16 vCPUs (AMD EPYC).", "r²SCAN single point with band energies (20 atoms, 40 k-points, bands at 16 k-points): 14 s on 4 vCPUs (AMD EPYC).", "Together these used 52 vCPU-minutes."]}}